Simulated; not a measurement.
{"formula": "Hf3Bi2Te2", "space_group": "C2/m", "property": "electric field gradients and quadrupole couplings", "method": {"name": "r²SCAN+rVV10", "program": "dft", "known_error": "In our tests on 74 crystals, 83 quadrupole couplings of various elements lay typically 10% from the measured ones, and within 25% four times in five, though small ones can be far off."}, "notes": ["The gradients are for atoms at rest. Vzz is the tensor's principal value of largest size. A coupling is the size of eQVzz/h, for the isotope's tabulated quadrupole moment Q (Stone, IAEA, INDC(NDS)-0833, 2021, and for Bi arXiv:2503.19488). A site's number counts its element's sites in the structure's order. The gradients are calculated with harder PAW data than usual, which can change the gradients at elements other than Bi by about a tenth.", "Spin–orbit coupling is left out, which can move the gradients at and beside Hf, Bi and Te. In our tests it moved some heavy elements' by next to nothing, and Bi's in Bi₂Se₃ by over half."], "caution": "Some of these results are doubtful; see the notes after them.", "values": {"sites": {"Hf1": {"Vzz_1e21_V_per_m2": -6.01, "asymmetry": 0.36, "isotope": "177Hf", "quadrupole_coupling_size_MHz": 490, "highest_NQR_line_MHz": 104}, "Hf2": {"Vzz_1e21_V_per_m2": 9.87, "asymmetry": 0.88, "isotope": "177Hf", "quadrupole_coupling_size_MHz": 804, "highest_NQR_line_MHz": 158}, "Bi": {"Vzz_1e21_V_per_m2": 17.0, "asymmetry": 0.09, "Vzz_axis": "towards a neighbouring Hf", "isotope": "209Bi", "quadrupole_coupling_size_MHz": 174, "highest_NQR_line_MHz": 29.0}, "Te": {"Vzz_1e21_V_per_m2": 4.77, "asymmetry": 0.03}}}, "structure": {"cell": {"a": 13.956, "b": 3.972, "c": 7.07, "beta": 104.93}, "sites": [["Hf", "2a", 0, 0, 0], ["Hf", "4i", 0.2534, 0, 0.8074], ["Bi", "4i", 0.4055, 0, 0.203], ["Te", "4i", 0.1455, 0, 0.3675]], "relaxed_in": "r²SCAN+rVV10", "starting_structure": "a calculated one from the Alexandria database"}, "ground_state": {"method": "r²SCAN+rVV10", "program": "dft", "energy_above_hull_meV_per_atom": 71, "magnetic_order": "none"}, "notes_on_the_results": {"notes": ["By Löwdin's projections, Bi's p orbital along the axis of Vzz holds 1.19 electrons, and the two across it 1.21 each on average. These counts move charge from anions to cations, so they compare only between sites with like neighbours, and to about 0.03 electron. In our tests an imbalance of under 0.2 electron followed the gradient poorly.", "At Hf1, Hf2 and Te, a coarser mesh of k-points may change the gradient by up to a quarter, or by 0.04 × 10²¹ V/m² where it is small.", "Where the asymmetry is near 1, Vzz's sign and axis say little."]}, "run_times": {"this_property": ["r²SCAN+rVV10 single point with electric field gradients, 2 runs (7 atoms, 800 eV cutoff): 86 s (972 k-points) and 99 s (2,304 k-points) on 16 vCPUs.", "r²SCAN+rVV10 single point (7 atoms, 525 k-points): 34 s on 16 vCPUs (Intel Xeon).", "Together these used 58 vCPU-minutes."]}}